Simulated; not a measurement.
{"step": "Ir(C2H4)* → Ir* + C2H4*", "covered_by": "I*, 4 in the cell, or 3.9 a nm²", "face": "Ir(111)", "about": "Part of a network of reactions for the thermal atomic layer deposition of Ir on itself. The slab was cut from the crystal at rev-vdW-DF2's lattice (a = 3.859 Å), and is 11.1 Å thick, with its lowest 67% of atoms held. In rev-vdW-DF2's tests of this slab with Cl, CO and an adatom, a finer k-mesh than the energies' moved an energy of adsorption by up to 0.02 eV (1.0%), a wider cell (where the site was the same) by 0.05 eV (2.3%), and more held layers by 0.06 eV (2.9%), where the percentages are of those energies' mean size.", "method": "Plane-wave PAW DFT in our DFT code. rev-vdW-DF2 made the structures and vibrations, from starts that learned potentials proposed, and r²SCAN+rVV10, optB88-vdW and RPBE are single points on those structures. optB88-vdW is close kin to rev-vdW-DF2, so their agreement shows little. RPBE has no dispersion, so it binds large fragments too weakly, to the slab and to each other. A star marks what is adsorbed. Energies are electronic, with no zero-point energy unless they say so. PET-MAD ran with D3 dispersion. The slab is Ir96, with its lowest 64 atoms held, in a cell of 1.03 nm² by 30 Å, with a dipole correction. Its k-mesh is 2×2 shifted for structures and 3×3 shifted for energies, which are extrapolated from a Gaussian smearing of 0.2 eV. Each energy had a search for lower electronic states. rev-vdW-DF2's also tested for a magnet, and the other methods have spin only where it found one. In a bond or a structure the slab's atoms are marked (s) and the layer's (l), and z is from the slab's highest atom under the layer alone. Atoms count as bonded within 1.22 times the sum of their covalent radii plus 0.1 Å, and hollows of different stacking aren't told apart. Wavenumbers are with the slab held still, so by the reduced mass the stretch of a bond to one of its atoms is too low, by up to about half where that atom is much the lighter. The layer is held still too, so the stretch of a heavy atom's bond to one of its light atoms can be several times too low. The layer's copies are spectators, and whatever the equation names is added to them. Every structure has that same count, which stay whole on the slab but are arranged anew, and its energy is taken against the layer alone, as its own search arranged it, which needn't be the lowest way. What is added can squeeze the spectators into the rest of a small cell, which can cost more than on a wide face at this coverage. Only a metal atom that is added, bare or in a complex, may bond to spectators, and not if one of its ligands is their like. Any other bond to one counts as another species, and so as another step. Whether such a layer would form, or last at a process's temperature, isn't tested here. Each reactant and product is at its lowest found, in a cell of its own with the whole layer.", "the_layer_alone_in_rev-vdW-DF2": {"copies_by_their_bonds": {"I to 3 Ir": 4}}, "search": "The learned potential PET-MAD began 32 scans, tried tops in 32 further arrangements of the spectators, and refined the lowest. A further search put DFT's top on the clean face among the spectators. DFT tried only the lowest few paths, and a lower one may exist. Moves between sites, of the spectators too, are taken to be faster than the step.", "known_errors": ["Against 15 barriers of small molecules on Ru, Rh, Ir and NiAl, derived from measurements (three are those of functionals that match molecular beams, one of them RPBE), the mean absolute error was 0.41 eV (46% of the mean size) in rev-vdW-DF2, 0.50 (55%) in r²SCAN+rVV10, 0.35 (39%) in optB88-vdW and 0.16 (18%) in RPBE. On average rev-vdW-DF2 put the 7 from the gas 0.56 eV (77%) too low, the 5 splittings on the surface 0.29 eV (31%) too low and the 3 recombinations 0.28 eV (22%) too high. In rev-vdW-DF2, 29 differences between them of over 0.2 eV (0.87 on average) were 58% off, and 86% had the right sign. So rev-vdW-DF2 missed our pass mark (0.2 eV and 25%, with differences under 50% off and 85% right in sign). RPBE met it. Trends between faces are barely tested. No measured case had a halogen, a precursor or a large ligand, or was on Mo or a silicide.", "In all 26 whole reactions that were checked against tabulated enthalpies (of metal halides, carbonyls and RuO₄), all four methods put the way from the gaseous precursor to the film too far uphill, by a mean 1.6 to 1.9 eV a molecule (47% to 57% of the mean size). Their spread doesn't show this error, and how it's shared among the steps is unknown.", "That check is of clean faces. Among spectators only two values were checked, water's binding among O on Ru and CO's barrier to burning among O on Rh (with 0.44 of a layer, against the measured 0.5), and the mean absolute error was 0.18 eV (20% of the mean size) in rev-vdW-DF2, 0.33 (37%) in r²SCAN+rVV10, 0.18 (21%) in optB88-vdW and 0.27 (30%) in RPBE. These are too few for a pass.", "A lower arrangement may exist. A fragment that is no step's reactant has seldom had such a start.", "Of 161 random states and tops on covered faces, a search twice as long from another seed found one lower by over 0.1 eV for 29 (18%), by 1.12 eV at most, and only a higher one for 25. It found one for 1 of the 2 that had none.", "In 14 random cases with no spin in the narrower cells, VASP's r²SCAN+rVV10 gave the saddles' heights over their two ends within 0.008 eV of this program's on average (1.0% of their mean size), and 0.04 eV at worst."], "outcome": "The top is a saddle that was converged on DFT's forces, with a negative curvature along its mode. DFT relaxations from its two sides gave the structures before and after it. Those could stop at 0.05 eV/Å, so either may be a shelf and no true minimum. It's the highest point of a path of several stages, not all of which DFT followed.", "top_above_the_reactants_eV": {"covered": {"rev-vdW-DF2": 1.24, "r²SCAN+rVV10": 1.29, "optB88-vdW": 1.25, "RPBE": 1.55, "range": "0.31 eV, 23% of their mean size (0.05 eV without RPBE)"}, "clean": {"rev-vdW-DF2": 1.09, "r²SCAN+rVV10": 1.11, "optB88-vdW": 1.12, "RPBE": 1.48}}, "top_above_the_products_eV": {"covered": {"rev-vdW-DF2": 0.73, "r²SCAN+rVV10": 0.69, "optB88-vdW": 0.77, "RPBE": 0.75, "range": "0.08 eV, 11% of their mean size (0.08 eV without RPBE)"}, "clean": {"rev-vdW-DF2": 0.41, "r²SCAN+rVV10": 0.36, "optB88-vdW": 0.45, "RPBE": 0.44}}, "reaction_energy_eV": {"covered": {"rev-vdW-DF2": 0.51, "r²SCAN+rVV10": 0.6, "optB88-vdW": 0.48, "RPBE": 0.8, "range": "0.32 eV, 54% of their mean size (0.12 eV without RPBE)", "signs": "agree"}, "clean": {"rev-vdW-DF2": 0.68, "r²SCAN+rVV10": 0.74, "optB88-vdW": 0.67, "RPBE": 1.04}}, "rise_of_the_top_from_the_clean_face_eV": {"rev-vdW-DF2": 0.21, "r²SCAN+rVV10": 0.29, "optB88-vdW": 0.11, "RPBE": 0.34, "range": "0.23 eV, 97% of their mean size (0.18 eV without RPBE)", "signs": "agree"}, "rates": {"about": "By transition-state theory, at kT/h over the highest in free energy of the top and the two sides, with no tunnelling, diffusion or count of equivalent paths. Where two fragments meet, a constant is per site, and is to be multiplied by both coverages. The adsorbate's atoms vibrate harmonically on a rigid slab, with imaginary modes and those under 50 cm⁻¹ raised to that, which understates the entropy of what is loosely bound. They leave out the layer's own vibrations and the entropy of its arrangements.", "°C": [200, 300, 400], "forward": {"rev-vdW-DF2_zero_point_change_to_the_top_eV": -0.04, "rev-vdW-DF2_prefactor_over_the_top_at_300_°C_per_s": "1.6e+12", "log10_rate_constant_per_s": {"rev-vdW-DF2": [-0.6, 1.7, 3.2], "r²SCAN+rVV10": [-1.0, 1.3, 2.9], "optB88-vdW": [-0.7, 1.6, 3.2], "RPBE": [-3.8, -1.0, 0.9], "range": [3.2, 2.7, 2.3], "range_without_RPBE": [0.4, 0.4, 0.3]}}, "backward": {"rev-vdW-DF2_zero_point_change_to_the_top_eV": -0.04, "rev-vdW-DF2_prefactor_over_the_top_at_300_°C_per_s": "5.9e+12", "log10_rate_constant_per_s": {"rev-vdW-DF2": [5.4, 6.7, 7.6], "r²SCAN+rVV10": [5.9, 7.1, 8.0], "optB88-vdW": [5.0, 6.4, 7.4], "RPBE": [5.2, 6.6, 7.5], "range": [0.9, 0.7, 0.6], "range_without_RPBE": [0.9, 0.7, 0.6]}}}, "in_rev-vdW-DF2": {"apart": {"Ir(C2H4)*": "Ir to 3 Ir; Ir to a spectator's I", "Ir*": "Ir to 3 Ir; Ir to a spectator's I (×2)", "C2H4*": "C to 1 Ir (×2)"}, "along_the_path": {"before": {"eV_against_the_top_on_the_structures_mesh": -0.38, "parting_Ir1–C2_Å": 2.02, "bonded": "Ir to 3 Ir; C to 1 Ir; Ir to a spectator's I"}, "top": {"eV_against_the_top_on_the_structures_mesh": 0.0, "parting_Ir1–C2_Å": 2.47, "bonded": "Ir to 3 Ir; C to 1 Ir (×2); Ir to a spectator's I"}, "after": {"eV_against_the_top_on_the_structures_mesh": -0.13, "parting_Ir1–C2_Å": 3.33, "bonded": "Ir to 3 Ir; C to 1 Ir (×2); Ir to a spectator's I"}}, "at_the_top": {"bonds_to_the_slab_Å": {"Ir1–Ir(s)": [2.46, 2.55, 2.56], "C2–Ir(s)": [2.2], "C5–Ir(s)": [2.13]}, "own_bonds_Å": {"Ir1–C2": 2.47, "C2–H3": 1.09, "Ir1–H4": 1.92, "C2–H4": 1.16, "C2–C5": 1.44, "C5–H6": 1.09, "C5–H7": 1.09}, "bader_charge_e": -0.08, "bader_charges_e": {"Ir1": -0.0, "C2": -0.14, "H3": 0.06, "H4": -0.01, "C5": -0.08, "H6": 0.04, "H7": 0.04}, "work_function_eV": {"the_layer_alone": 4.31, "with_it": 4.38}, "wavenumbers_cm-1": "89i 87 113 152 172 193 350 462 676 800 871 967 1042 1149 1283 1306 1419 2281 3020 3057 3100", "to_the_nearest_spectators_Å": ["Ir1–I(l) 2.65", "H7–I(l) 2.90", "H6–I(l) 3.13"], "structure_Å": "Ir1 0.00 0.00 1.91; C2 -1.92 1.47 2.43; H3 -1.42 2.42 2.64; H4 -1.47 0.57 3.01; C5 -3.35 1.42 2.42; H6 -3.90 2.33 2.67; H7 -3.84 0.49 2.72; Ir(s) 1.39 -0.97 -0.01; Ir(s) 0.00 1.48 -0.07; Ir(s) -1.41 -1.00 0.03; Ir(s) -2.71 1.40 0.38; I(l) 2.29 1.00 2.79; I(l) -5.52 -1.82 2.24; I(l) -4.05 5.42 2.24"}}, "run_times": ["a search for a fragment's layers with the learned potential PET-MAD (106 atoms): 1,643 s on 16 vCPUs (AMD EPYC).", "anneals by molecular dynamics, and relaxations with a learned potential, and not DFT (100 atoms): 88 s on one shared H100.", "relaxations with a learned potential, and not DFT (100 atoms): 1 s on one shared H100.", "rev-vdW-DF2 relaxation of a slab in our DFT code, 5 runs (100 atoms): 98 to 313 s each on 16 vCPUs (AMD EPYC, Intel Xeon).", "rev-vdW-DF2 single point on a slab in our DFT code, with a search for lower electronic states, 4 runs (100 to 107 atoms): 70 to 1,253 s each on 16 vCPUs (AMD EPYC, Intel Xeon).", "a search for a fragment's poses with the learned potential PET-MAD (103 atoms): 901 s on 16 vCPUs (Intel Xeon).", "a search for a step's saddles with the learned potential PET-MAD, 3 runs (103 to 107 atoms): 738 to 1,988 s each on 16 vCPUs (AMD EPYC, Intel Xeon).", "a search for a fragment's poses among spectators with the learned potential PET-MAD (107 atoms): 552 s on 16 vCPUs (Intel Xeon).", "rev-vdW-DF2 search for a saddle and its ends in our DFT code, with the learned potential PET-MAD choosing the steps (107 atoms): 2,502 s on 16 vCPUs (Intel Xeon).", "r²SCAN+rVV10 single point on a slab in our DFT code, with a search for lower electronic states, 2 runs (100 to 107 atoms): 386 to 418 s each on 16 vCPUs (Intel Xeon).", "optB88-vdW single point on a slab in our DFT code, with a search for lower electronic states, 2 runs (100 to 107 atoms): 88 to 187 s each on 16 vCPUs (AMD EPYC, Intel Xeon).", "RPBE single point on a slab in our DFT code, with a search for lower electronic states, 2 runs (100 to 107 atoms): 60 to 81 s each on 16 vCPUs (AMD EPYC).", "rev-vdW-DF2 force constants of an adsorbate by finite differences in our DFT code, 2 runs (107 atoms): 708 to 1,278 s each on 16 vCPUs (AMD EPYC, Intel Xeon)."]}